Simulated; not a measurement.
{"film": "amorphous In–Zn oxide (In:Zn = 1:3)", "defect": "one H in an oxygen vacancy", "method": "Plane-wave PAW DFT in VASP 6.6.1, with the potentials In_d, Ga_d_GW, Zn, O and H, at 450 eV, in a periodic amorphous cell of about 72 metal atoms, made self-consistent at the one k-point (¼, ¼, ¼). Each run begins with a rough one in PBEsol, which in a charged cell gives a BRMIX warning, as it starts from neutral atoms. Every run is a single point at a structure that r²SCAN relaxed in our DFT code, in a cell that a learned potential had quenched. A defect's structure is a minimum from a search about one site. It needn't be the lowest there, nor its charge the stable one. The cell has one defect for about 100 O, and a uniform background cancels any charge. Its O are matched to the perfect film's by the least movement, which also names any vacant site, and a distance from the defect is from the nearest of that site and its H. r²SCAN and LAK are meta-GGAs, and HSE06 is a screened hybrid. A shift is a core electron's binding energy, as XPS sees it, less its element's mean in the perfect cell. An initial-state shift has no hole, and is that of the depth of r²SCAN's 1s level, for the metals too. A shift with the hole comes from the cost in total energy of taking an electron from one atom's O 1s, In 3d, Ga 2p or Zn 2p shell and out of the cell, while the valence electrons relax, without spin, and the atoms and the other core electrons are held. That cost less the 1s level's depth is set against its mean over eight O, or two atoms of that metal, drawn at random from the perfect cell, and the difference is added to the initial-state shift. A defect's cell is aligned with the perfect one on the levels of the half of the atoms that lie furthest from the defect. The atoms described are any hydroxyl's O, the nearest metal to any H on metal and, where electrons are trapped, the nearby metal or pair of metals whose spheres gain most s electrons in r²SCAN. Beside an H, those must also match the metals that hold the electrons in our DFT code. If that leaves no O or no metal, the most changed one is added, which is that within 4 Å whose 1s level the defect moves most, up or down. In, Ga and Zn count as bonded to O within 2.65, 2.35 and 2.5 Å, and to H within 2.45, 2.2 and 2.25, and H to O within 1.3.", "film's_making": "The film is modelled by 7 cubic, periodic and stoichiometric cells of 153 atoms, with no surface and no hydrogen of their own. A learned potential cooled each from a melt, at 30 K/ps from 1,900 to 700 K, at no pressure. Most compositions were cooled more slowly, but those like this one then tend to crystallise. 3 more of this film's cells were dropped for beginning to crystallise. r²SCAN relaxed the cells to zero pressure, though a cube keeps a shear stress of about 1 GPa, and aged them: it put a vacancy (neutral, and +2) or a proton at each O, or a hydride beside each metal atom, relaxed, undid that and relaxed again, and kept any form that was over 0.04 eV lower with no O–O or metal–metal bond. A wider search can still find lower ones. A sputtered or ALD film isn't made so, and its structure may differ.", "known_errors": "An initial-state shift can have the wrong sign beside a defect: in our first 450 or so defects, r²SCAN's hole added 0.4 to 1.0 eV at a hydroxyl, and took 0.3 to 1.0 eV from a metal with trapped electrons, 0.2 ± 0.1 from a hydride's metal and 0.1 ± 0.2 from an O beside a vacancy. Beside a charged defect that was alone, with no free carriers, the shifts would be roughly 0.2 eV higher for each positive charge and lower for each negative one, which can be 100% of them, and that isn't added. The few drawn atoms leave the zero of the shifts with a hole unsure by about 0.04 eV, or 8% of a shift of 0.5 eV. In five defects' cells, a cutoff of 600 eV or four k-points moved r²SCAN's shifts by at most 0.01 eV, or 2% of their mean size. Between gases, such shifts were within about 5% of those of PySCF with all electrons, though each metal had only two or three gases. No larger cell was tried, and no second code has repeated a film.", "lab_check": "Against hydroxyls' measured O 1s shifts in eight crystalline hydroxides and oxyhydroxides, r²SCAN's were 14% (0.16 eV) off on average, mostly too small, which passes our bar of 25%. LAK's and HSE06's were 12% off. In amorphous InGaZnO₄, ZnGa₂O₄ and ZnAl₂O₄, seven separations of O 1s from a metal's line, less the same in that metal's own oxide, were 92% (0.23 eV) off in r²SCAN, which misses that bar, though the sources themselves scatter by 0.1 to 0.3 eV. The shifts of metal–metal bonds in GaSe and InSe had the right sign and were 33% too small, but are too few for a test. No shift at a vacancy or a hydride was checked.", "series": "XPS shifts: single H atoms in oxygen vacancies in amorphous In–Zn oxide (In:Zn = 1:3)", "cell": {"name": "cell 4, site 100", "atoms_with_no_defect": "In18 Zn54 O81", "side_Å": 12.36, "film's_density_g/cm³": 6.03}, "charge": "−1", "hydrogen_is": "H on metal", "metals_about_the_vacant_site_in_the_perfect_film": "InZn3", "atoms_within_4_Å_of_the_defect_or_described_below,_by_their_numbers_in_this_cell,_xyz_in_Å": "the vacant site: 0.32 0.40 -0.16; H 152: 0.00 0.00 0.00; Zn 63: 0.72 -1.51 -0.35; Zn 49: -1.71 -0.10 0.09; Zn 18: 1.98 2.01 0.54; In 10: 0.94 0.85 -2.50; O 96: 1.96 -0.90 -1.76; O 120: 2.28 2.07 -1.38; O 84: -2.09 1.89 0.57; O 144: 1.10 1.78 2.29; O 131: -0.53 -2.79 -0.97; O 76: -2.37 -1.51 1.28; O 108: -0.84 2.23 -2.37; Zn 36: -0.86 2.22 2.09; O 91: -2.81 -0.15 -1.48; O 132: 0.12 -1.38 2.92; O 89: 2.08 -2.59 0.65; Zn 52: 0.81 0.27 3.46; O 110: -0.32 -0.55 -3.56; Zn 64: -1.88 0.66 -3.04; Zn 26: 1.90 -2.06 2.55; O 113: -2.02 0.97 3.10; O 123: 1.56 3.96 0.75; In 17: -1.49 -3.50 0.75; Zn 68: 3.96 0.91 -1.49; Zn 39: 3.34 -2.13 -0.73; In 13: -2.42 3.14 -1.13", "about_this_form": ["A wider search in r²SCAN has since found a lower form at this site and charge.", "In r²SCAN this form's highest filled level lies over the conduction edge or within 0.3 eV of it, so in a larger cell the band may take its electrons.", "Its H is bonded as at charge +1, and metals nearby trap the two further electrons. Except in Ga-rich films with no In, such forms nearly always lie over their site's form at +1 in HSE06, even with the Fermi level at the conduction edge.", "The film doesn't go back once this defect is undone, so its changes include a lasting rearrangement."], "atoms": [{"line": "O 1s of atom 131", "is": "the most changed O within 4 Å", "neighbours_(and_how_many_O_each_metal_has)": "Zn at 1.89 Å (3 O), In at 2.09 Å (4 O), In at 2.13 Å (6 O)", "from_the_defect_Å": 3.0, "in_the_perfect_film": "Zn at 1.94 Å (4 O), Zn at 2.05 Å (4 O), In at 2.12 Å (6 O), In at 2.21 Å (6 O)", "moved_from_there_Å": 0.08, "initial-state_shift_in_r²SCAN_eV": -0.55, "of_which_the_change_from_the_perfect_film_eV": -0.53, "shift_with_the_hole_eV": {"r²SCAN": -0.66, "LAK": -0.67, "HSE06": -0.75}}, {"line": "Zn 2p of atom 63", "is": "the nearest metal to an H on metal", "neighbours": "O at 1.89, 1.99 and 2.00 Å; H at 1.71 Å; nearest metal Zn at 2.72 Å", "from_the_defect_Å": 1.71, "in_the_perfect_film": "O at 1.94, 1.98, 1.99 and 2.08 Å; nearest metal Zn at 2.69 Å", "moved_from_there_Å": 0.19, "initial-state_shift_in_r²SCAN_eV": 0.48, "of_which_the_change_from_the_perfect_film_eV": 0.64, "shift_with_the_hole_eV": {"r²SCAN": 0.09, "LAK": 0.05, "HSE06": 0.07}}, {"line": "In 3d of atom 17", "is": "a metal with a share of the trapped electrons", "neighbours": "O at 2.09, 2.22, 2.25 and 2.47 Å; nearest metal Zn at 2.91 Å", "from_the_defect_Å": 3.88, "in_the_perfect_film": "O at 2.12, 2.15, 2.15, 2.16, 2.18 and 2.35 Å; nearest metal Zn at 2.95 Å", "moved_from_there_Å": 2.23, "s_electrons_gained_in_r²SCAN": 0.2, "initial-state_shift_in_r²SCAN_eV": 0.31, "of_which_the_change_from_the_perfect_film_eV": 0.49, "shift_with_the_hole_eV": {"r²SCAN": -0.68, "LAK": -0.71, "HSE06": -0.83}}], "other_atoms_within_4_Å": {"columns": "the atom (and its neighbours), its distance from the defect in Å, its initial-state shift in r²SCAN, and the change in that from the perfect film, in eV", "rows": ["Zn 49 (3 O and 1 H, was 4 O) 1.72 0.52 0.39", "Zn 18 (4 O, was 5 O) 2.42 0.63 0.42", "In 10 (5 O, was 6 O) 2.46 0.74 0.41", "O 96 (InZn3) 2.64 -0.15 0.38", "O 120 (In2Zn2, was In3Zn2) 2.84 0.47 0.32", "O 84 (InZn3) 2.88 0.38 0.18", "O 144 (InZn4) 2.91 0.69 0.36", "O 76 (In3Zn) 3.09 0.10 0.08", "O 108 (In2Zn2) 3.10 0.43 0.35", "Zn 36 (4 O) 3.12 0.48 0.07", "O 91 (InZn3, was In2Zn2) 3.17 -0.45 -0.32", "O 132 (InZn2) 3.24 -0.56 -0.06", "O 89 (InZn3) 3.39 0.20 0.16", "Zn 52 (4 O) 3.57 0.21 0.12", "O 110 (In3Zn) 3.59 0.39 0.09", "Zn 64 (4 O) 3.64 -0.16 -0.02", "Zn 26 (4 O) 3.79 -0.03 0.12", "O 113 (InZn3) 3.82 0.19 0.04", "O 123 (In2Zn2) 3.87 0.30 0.17", "Zn 68 (4 O) 3.91 -0.06 0.18", "Zn 39 (4 O) 3.98 0.08 0.26", "In 13 (5 O) 3.99 0.30 0.25"]}, "initial-state_shifts_in_r²SCAN_of_the_cell's_80_O": {"mean_change_from_the_perfect_film_of_the_13_within_4_Å_eV": 0.09, "greatest_eV": {"here": 0.75, "at_the_same_sites_in_the_perfect_film": 0.7}, "number_over_+0.8_eV": {"here": 0, "at_the_same_sites_in_the_perfect_film": 0}}, "rough_addition_to_the_shifts_beside_the_defect_if_it_were_alone,_with_no_background_or_free_carriers,_as_a_point_charge_in_the_film's_calculated_static_permittivity_eV": -0.21, "mean_seconds_for_one_hole_on_16_vCPUs,_with_the_last_two_starting_from_r²SCAN's_orbitals": {"the start in PBEsol": 185, "r²SCAN": 270, "LAK": 428, "HSE06": 1781}, "run_times": ["r²SCAN ground state, with core levels and field gradients, in VASP, 2 runs (153 atoms): 417 to 452 s each on 16 vCPUs (AMD EPYC).", "single points with a core hole in r²SCAN, then LAK, then HSE06, in VASP, 3 runs (153 atoms): 2,554 to 2,800 s each on 16 vCPUs (AMD EPYC, Intel Xeon).", "LAK ground state, with core levels and field gradients, in VASP (153 atoms): 439 s on 16 vCPUs (Intel Xeon).", "HSE06 ground state, with core levels and field gradients, in VASP (153 atoms): 2,459 s on 16 vCPUs (AMD EPYC)."]}